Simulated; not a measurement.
{"formula": "LiUBrF4", "space_group": "C2/m", "property": "refractive index and optical absorption", "method": {"name": "r²SCAN+U by independent particles, moved to HSE06's gap, without excitons, local fields, phonons or spin–orbit coupling", "program": "dft", "known_error": "We have no test on magnets, and in our tests on 54 other crystals with direct gaps over 1.2 eV, it missed the refractive index measured below the gap by 3% on average."}, "notes": ["In a magnet one shift for all transitions is crude, and those within an ion's own shell, which colour many such crystals, are missing. With uranium, spin–orbit coupling could lower the edge by anything from almost nothing to about 1.2 eV, and no value from this spectrum is corrected for that. If p, d or f levels of uranium form a band edge, spin–orbit coupling mixes them, which can brighten a weak or forbidden transition, though not one that parity forbids, and can shrink the spread between polarisations. r²SCAN+U misplaces the f levels of uranium, so the transitions from or to them are unreliable.", "Spin–orbit coupling, which is left out, splits a partly filled f shell, and may change the gap and this spectrum markedly.", "The onsets share the error of HSE06's gap. We have no test on such magnets, and in our tests on four magnetic dioxides of actinides HSE06 missed the measured gap by 0.3 eV on average.", "Coordinates of k are in the reciprocal axes of the conventional cell.", "The remaining notes are on the crystal's structure and ground state.", "The ground state's moments on uranium are the spins alone, without the orbital moments that spin–orbit coupling brings. The real moments on uranium, and their order, may be quite different, or they may vanish.", "In our tests on UO₂, CeO₂ and CeF₃, the gap in r²SCAN+U was about 1 to 3 eV too narrow (against the measured gaps in Chen and Kaltsoyannis, J. Phys. Chem. C 126, 11426, 2022; Lukens et al., Chemical Science, 2023; and Itoh et al., Journal of Luminescence, 2009).", "r²SCAN+U can choose the wrong magnetic order, or give one to a crystal that really has none."], "caution": "Some of these results are doubtful; see the notes after them.", "values": {"refractive_index_at_long_wavelengths": 1.65, "electronic_permittivity": 2.73, "refractive_index_at_589_nm": 1.68, "refractive_index_at_589_nm_by_polarisation": {"along b": 1.58, "perpendicular to the ab plane": 1.7, "along a": 1.75}, "birefringence_at_long_wavelengths": 0.148, "birefringence_at_589_nm": 0.168, "abbe_number": 31, "onset_of_direct_absorption_at_1_per_μm_eV": 3.25, "onset_above_band_gap_eV": 0.0, "onset_of_direct_absorption_at_10_per_μm_eV": 5.02, "direct_absorption_at_589_nm_per_μm": 0, "efficiency_of_an_ideal_solar_cell_0.5_μm_thick_by_direct_absorption_percent": 0.9}, "structure": {"cell": {"a": 10.553, "b": 7.135, "c": 7.034, "beta": 107.78}, "sites": [["Li", "4i", 0.1316, 0, 0.2767], ["U", "4i", 0.2618, 0, 0.8717], ["Br", "4i", 0.4951, 0, 0.246], ["F", "4i", 0.0524, 0, 0.8165], ["F", "4i", 0.194, 0, 0.549], ["F", "8j", 0.2088, 0.1878, 0.1415]], "relaxed_in": "r²SCAN+U (U = 1 eV on uranium)", "starting_structure": "a calculated one from the Alexandria database"}, "ground_state": {"method": "r²SCAN+U", "program": "dft", "energy_above_hull_meV_per_atom": 35, "magnetic_order": "antiferromagnetic"}, "notes_on_the_results": {"notes": ["Every transition is moved up by 1.53 eV, which makes the least direct gap 3.25 eV, as in HSE06. That is also its band gap.", "The transition across r²SCAN+U's least direct gap, at the zone-boundary point k = (1, 0, 0), is weak: its Kane energy 2|p|²/m is 0.02 eV, as a mean over polarisations. No transition at that point up to 3.0 eV higher has a mean Kane energy of 1 eV.", "Some polarisation reaches 1 per μm at 3.25 eV, but from 3.34 to 3.69 eV none does, and only at 4.30 eV do they all. The first polarisation lies at 6° from c and the last along b, 90° apart. In between, the strongest absorption falls back to 0.00 per μm, at 3.62 eV.", "Up to 10 eV, the mean ε₂, smoothed by 0.1 eV, has 8 peaks, of which the lowest in energy and the most prominent are 0.31 at 3.9 eV, 1.2 at 5.7 eV, 1.2 at 6.3 eV and 2.4 at 9.0 eV.", "A weaker band lies below the main absorption, and the onset at 1 per μm may be either's."]}, "run_times": {"this_property": ["HSE06 single point with band energies, 2 runs (14 atoms, 30 k-points, bands at 4 k-points, spin-polarised): 4.7 to 7.8 min each on 16 vCPUs.", "PBEsol+U single point, 2 runs (14 atoms, 12 k-points, spin-polarised): 9 to 20 s each on 4 vCPUs (AMD EPYC).", "PBEsol+U search for the lowest filling of the orbitals (14 atoms, 12 k-points, spin-polarised, light settings): 31 s on 4 vCPUs (AMD EPYC).", "r²SCAN+U single point with independent-particle optics, 2 runs (14 atoms, 180 k-points, spin-polarised): 56 s (1 k-point for the optics, 46 empty bands) and 12 min (75 empty bands, k·p interpolation between the k-points) on 16 vCPUs (AMD EPYC).", "Together these used 6.7 vCPU-hours."]}}